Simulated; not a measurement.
{"formula": "Ag4SeF3", "space_group": "I4/mmm", "property": "Bader charges", "method": {"name": "r²SCAN, with Bader's analysis of the density", "program": "our DFT code", "known_error": "In our tests on over 100 crystals, our DFT code's and VASP's mean charges of an element differed by 0.01 e in the median, and by about 0.3 e at most, in perchlorates, where our DFT code's match a calculation with all the electrons."}, "notes": ["Sites are numbered by element in the order of the structure's list, and are given only where an element's atoms differ by 0.05 e or more.", "A Bader charge is not an oxidation state: in a salt it's usually smaller, and in an alloy it also counts how the atoms share the space.", "Our own script averages the atoms' charges, and gives any maximum of the density on a bond between two like atoms of a non-metal or metalloid to those atoms.", "Electrons between the atoms, as in an electride, count as an atom's unless the density has a maximum there."], "structure": {"cell": {"a": 5.141, "c": 9.778}, "sites": [["Ag", "4c", 0, 0.5, 0], ["Ag", "4e", 0, 0, 0.2647], ["Se", "2a", 0, 0, 0], ["F", "2b", 0, 0, 0.5], ["F", "4d", 0, 0.5, 0.25]], "relaxed_in": "r²SCAN", "starting_structure": "a calculated one from the Alexandria database"}, "values": {"mean_charges_e": {"Ag": 0.68, "Se": -0.45, "F": -0.76}, "charges_of_unlike_sites_e": {"Ag1": 0.65, "Ag2": 0.72}, "mean_basin_volumes_Å3": {"Ag": 17.8, "Se": 21.8, "F": 12.1}}, "ground_state": {"method": "r²SCAN", "program": "our DFT code", "energy_above_hull_meV_per_atom": 32, "magnetic_order": "none"}, "run_times": {"this_property": ["Our DFT code, r²SCAN single point with Bader charges (8 atoms, 800 k-points): 14 s on 4 vCPUs (AMD EPYC)."]}}